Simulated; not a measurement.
{"formula": "La4Bi2SbAs", "space_group": "P2/m", "property": "optical response and colour of a metal", "method": {"name": "r²SCAN+rVV10", "program": "dft", "known_error": "In our tests on 21 metals, its reflectance near 633 nm missed the measured one by 4 percentage points in the median, but by 19 to 28 in copper, TiN and AuAl₂, and in an earlier test by 38 in VN."}, "notes": ["The spectrum is that of independent particles, without local fields or spin–orbit coupling. The free electrons' damping isn't calculated, but taken as 0.1 eV. The transitions between bands are smeared by 0.1 eV, and their lifetimes, which would smooth peaks and dips, are left out.", "A reflectance is a flat surface's at normal incidence, and the colour is that of its mirror reflection in daylight. They and ε are means over polarisations. The film is free-standing and has that mean ε, and the sunlight is AM1.5G. The sphere is far smaller than the wavelength, and a value for a range is a mean over photon energy. The dip is the lowest clear local minimum from 390 to 750 nm, and its place is only rough.", "r²SCAN+rVV10 misplaces the f levels of La, so the transitions from or to them are unreliable."], "caution": "Some of these results are doubtful; see the notes after them.", "structure": {"cell": {"a": 7.947, "b": 4.581, "c": 7.96, "beta": 109.38}, "sites": [["La", "2m", 0.2539, 0, 0.7407], ["La", "2n", 0.2614, 0.5, 0.264], ["Bi", "1a", 0, 0, 0], ["Bi", "1e", 0.5, 0.5, 0], ["Sb", "1f", 0, 0.5, 0.5], ["As", "1g", 0.5, 0, 0.5]], "relaxed_in": "r²SCAN+rVV10", "starting_structure": "a calculated one from the Alexandria database"}, "values": {"unscreened_plasma_energy_of_free_electrons_eV": null, "polarisation_of_plasmon_and_onset": "none, as they are those of the mean ε", "lowest_plasmon_eV": null, "interband_onset_eV": null, "reflectance_percent": {"450 nm": 39, "550 nm": 35, "633 nm": 34, "650 nm": 34}, "permittivity_at_633_nm": {"ε1": 8.3, "ε2": 8.4}, "dip_in_reflectance": {"wavelength_nm": 600, "reflectance_percent": 33}, "interband_ε2": {"0.5 eV": 6.6, "0.75 eV": 12, "1 eV": 12, "1.25 eV": 12, "1.5 eV": 11, "2 eV": 8.2, "3 eV": 11, "5 eV": 10}, "colour_CIELAB": {"L*": 66, "a*": -1, "b*": -5, "C*": 5}, "sunlight_absorbed_by_an_opaque_piece_percent": 62, "daylight_through_a_10_nm_film_percent": 41, "width_of_hyperbolic_range_eV": 0.0, "absorption_of_a_small_sphere_in_water_um2_per_um3": {"400 to 700 nm": 11, "700 to 1350 nm": 5.0}, "mean_interband_ε2_from_800_to_2500_nm": 11}, "ground_state": {"method": "r²SCAN+rVV10", "program": "dft", "energy_above_hull_meV_per_atom": 23, "magnetic_order": "none"}, "notes_on_the_results": {"notes": ["In this method it is a semimetal, whose few free carriers depend on how the Fermi level is smeared. Their plasma energy comes out about 1.0 eV, which is too rough to count as a value, and the plasmon gets none either.", "Up to 8 eV, the mean ε₂ of the transitions between bands has local peaks of 12 at 0.8 eV, 12 at 2.7 eV, 13 at 3.8 eV and 10 at 5.1 eV. It is already over 1 at 0.3 eV, the lowest energy that is looked at, so no onset is given.", "At 633 nm, depending on the polarisation, the reflectance runs from 33 to 36%, a contrast of 3 points.", "The absorption of a small sphere of it in water has no strong, clear peak between 0.5 and 5 eV, but rises to 45 μm² per μm³ by 5 eV. The sphere's plasmon needs ε₁ near −3.5 and a small ε₂.", "From 4.15 eV to 4.28 eV, ε₁ is negative for one polarisation and positive for another. But to count as hyperbolic it has to be larger in size than ε₂ in both, and no such range is 0.05 eV wide. Within that stretch it comes nearest at 4.20 eV, where ε is −0.13 + 10i along b and 0.55 + 9.9i nearly perpendicular to the ab plane.", "The remaining notes are on the crystal's structure and ground state.", "Spin–orbit coupling takes the ground state's density of states at the Fermi level from 0.07 to 0.12 per eV per atom."]}, "run_times": {"this_property": ["r²SCAN+rVV10 single point with independent-particle optics (8 atoms, 240 k-points, 120-point k-mesh for the optics, 174 bands, k·p interpolation between the k-points): 50 s on 16 vCPUs (AMD EPYC)."]}}